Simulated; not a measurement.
{"formula": "InAl3P4", "space_group": "P-43m", "property": "shifts of the vibrations at Γ with pressure", "method": {"name": "harmonic modes at Γ, from force constants by perturbation theory in r²SCAN, in cells with 2% less and more volume, with the shape and atoms relaxed", "program": "The DFT code, with our own scripts for the modes and their slopes", "known_error": "In our tests on 14 insulators without moments, half of 62 measured slopes, all under 10 cm⁻¹ per GPa, were met within 0.4, and nine in ten within 1.1."}, "notes": ["A Grüneisen parameter is −d ln ν/d ln V, and a slope is that times the frequency over the bulk modulus, both at zero pressure and 0 K.", "In our tests, two codes' Grüneisen parameters differed by up to 0.15 for lines above 170 cm⁻¹, and mostly by up to 0.4 for those from 90 to 150, and none under 90 was compared. For a line near 90 cm⁻¹ that pressure softens fast, they were −5.9 and −4.4.", "Polar modes are taken at their transverse frequencies.", "The remaining notes are on the crystal's structure and ground state.", "The gap in r²SCAN is typically 20 to 30% too narrow, by our tests."], "values": {"highest_mode_slope_cm-1_per_GPa": 7.0, "highest_mode_gruneisen_parameter": 1.39, "least_gruneisen_parameter_of_modes_from_50_cm-1": -1.2, "modes": [{"frequency_cm-1": 102, "symmetry": "T2", "allowed_in": "Raman and infrared", "gruneisen_parameter": -1.2, "slope_cm-1_per_GPa": -1.5, "kinetic_energy_and_motion": "In 44%, P 31%, Al 26%"}, {"frequency_cm-1": 157, "symmetry": "T1", "allowed_in": "neither Raman nor infrared", "gruneisen_parameter": -1.1, "slope_cm-1_per_GPa": -2.0, "kinetic_energy_and_motion": "Al 56%, P 44%"}, {"frequency_cm-1": 310, "symmetry": "T2", "allowed_in": "Raman and infrared", "gruneisen_parameter": 0.97, "slope_cm-1_per_GPa": 3.5, "kinetic_energy_and_motion": "P 63%, In 20%, Al 16%; stretches In–P"}, {"frequency_cm-1": 351, "symmetry": "A1", "allowed_in": "Raman", "gruneisen_parameter": 1.05, "slope_cm-1_per_GPa": 4.4, "kinetic_energy_and_motion": "P 100%; stretches In–P"}, {"frequency_cm-1": 352, "symmetry": "E", "allowed_in": "Raman", "gruneisen_parameter": 1.17, "slope_cm-1_per_GPa": 4.8, "kinetic_energy_and_motion": "P 100%"}, {"frequency_cm-1": 393, "symmetry": "T1", "allowed_in": "neither Raman nor infrared", "gruneisen_parameter": 1.77, "slope_cm-1_per_GPa": 8.2, "kinetic_energy_and_motion": "P 56%, Al 44%; stretches Al–P"}, {"frequency_cm-1": 404, "symmetry": "T2", "allowed_in": "Raman and infrared", "gruneisen_parameter": 1.24, "slope_cm-1_per_GPa": 5.9, "kinetic_energy_and_motion": "Al 80%, P 20%; stretches Al–P"}, {"frequency_cm-1": 426, "symmetry": "T2", "allowed_in": "Raman and infrared", "gruneisen_parameter": 1.39, "slope_cm-1_per_GPa": 7.0, "kinetic_energy_and_motion": "Al 53%, P 47%; stretches Al–P"}], "bulk_modulus_GPa": 85}, "structure": {"cell": {"a": 5.58}, "sites": [["In", "1a", 0, 0, 0], ["Al", "3c", 0, 0.5, 0.5], ["P", "4e", 0.261, 0.261, 0.261]], "relaxed_in": "r²SCAN", "starting_structure": "an ordered model of a disordered alloy, made by putting other elements into a structure from the Materials Project or the Crystallography Open Database and relaxing it with the learned potential PET-OMat"}, "ground_state": {"method": "r²SCAN", "program": "dft", "energy_above_hull_meV_per_atom": 12, "magnetic_order": "none"}, "notes_on_the_results": {"notes": ["A separate calculation of its harmonic spectrum, by frozen waves, found no imaginary mode at its own wavevectors."]}, "run_times": {"this_property": ["r²SCAN relaxation in a fixed cell, 3 runs (8 atoms, 256 k-points): from 5 s (1 step) to 9 s (3 steps) on 4 vCPUs (AMD EPYC), summing to 21 s.", "r²SCAN DFPT Γ-point phonons with their ground state, 3 runs (8 atoms, 5×5×5 k-mesh): 8 to 11 s each on 16 vCPUs (AMD EPYC), summing to 30 s.", "Together these used 9.4 vCPU-minutes."]}}